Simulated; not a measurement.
{"formula": "BAs", "crystal": "BAs", "space_group": "F-43m", "property": "how much a point defect lowers the lattice thermal conductivity", "of": {"defect": "Sn on As's site", "site": "4c (0.25, 0.25, 0.25)", "charge": -1, "unpaired_electrons": 0, "guest's_distance_from_that_site_in_r²SCAN_Å": 0.0, "masses_amu": {"Sn": 118.7, "As": 74.9}, "1e20_per_cm3_as_percent_of_the_atoms": 0.14}, "series": ["Defects on As's site in BAs, at a charge of −1, as scatterers of heat", "Sn on As's site in BAs, at each charge, as a scatterer of heat", "Sn on As's site in different crystals, at a charge of −1, as a scatterer of heat"], "method": {"programs": "VASP 6.6.1 for the forces, phono3py 4.13 for three-phonon scattering and the Boltzmann equation, FourPhonon 1.3 for four-phonon scattering, and our own scripts for the sum over the three lowest branches, isotope scattering (by Tamura's formula), relaxations, force constants and T-matrix", "steps": ["The defect's spin and starting structure were taken from a separate search of ours in VASP, among several structures. By that search's energies in r²SCAN, set against HSE06's band edges, this is its stable charge for Fermi levels from 0.23 to 1.83 eV above the valence-band top, in a gap of 1.83 eV.", "It was relaxed in r²SCAN in supercells of 64 and 216 sites, and from r²SCAN's structure in HSE06 and in PBEsol in 64, each at that method's own lattice constants, in a uniform background charge. Since one k-point can distort a defect in the small supercell, r²SCAN relaxed it there with 4 symmetric ones, and the force that one alone then leaves was taken out of the other two methods' relaxations. Its distances and stretching constants are given for the large supercell in r²SCAN, and for the small one in the other two.", "In each of those, force constants were calculated for the guest and its first neighbours, and for any far-moved or spin-bearing atoms and their neighbours, by moves of ±0.02 Å, with symmetry used for equivalent atoms. In r²SCAN's small supercell that was done for the nearest 17 atoms, out to about the second neighbours, and every method takes the outer ones' part from there. HSE06 and PBEsol take the change from the small supercell to the large one from r²SCAN. Further out, to about 9 Å, the change in the force constants comes from the defect's strain and the pure crystal's third-order constants.", "Each phonon's rate of scattering is the T-matrix's, which holds to all orders for one defect in an endless crystal (after Mingo and others, 2010). It's averaged over the defect's orientations, multiplied by the concentration, and added to the phonon's other rates. A rate that is given for a frequency is a weighted mean over the phonons within about 12% of it, each scaled to it as the fourth power (or within about 20% and as the square, for the pure crystal's). So near a sharp resonance it can be far from the rate at that very frequency. Mass and bonds interfere, so their separate parts don't add up to the whole. A resonance here is a frequency at which one scattering channel's phase shift rises through an odd multiple of π/2, where that channel scatters as strongly as it can. It may be sharp or very broad, and is counted only if the shift goes on by at least 0.1π before it falls back. The shifts are found with the crystal's spectrum smoothed over about 0.2% of its highest frequency, so a resonance that needs a sharper feature of that spectrum, such as a flat band's edge, isn't counted. In 200 tests on coarser grids of frequencies and wavevectors, 96% gave the same result within 3%. In the others the lowest resonance moved by up to 60%, or was found on only one grid.", "The pure crystal was relaxed in each method, at 0 K and with no thermal expansion. HSE06's was relaxed in r²SCAN with the hybrid's change in the forces and stress added, as found in a supercell of 64 atoms.", "Its harmonic force constants come from moving each atom by ±0.02 Å, in r²SCAN in a supercell of 216 atoms. HSE06's and PBEsol's are those, plus the method's own difference from r²SCAN in 64 atoms. Each supercell has one k-point, away from Γ, and a cutoff of 420 eV. The dipoles' long-range part has VASP's Born charges in PBEsol, and the electronic permittivity in r²SCAN from our DFT code.", "Its third- and fourth-order constants were fitted to the forces in small, randomly shaken supercells, in r²SCAN and in PBEsol. HSE06 has no fit of its own. It takes r²SCAN's, with the third order multiplied by 1.04, the ratio of the two methods' cubic forces in one shaken supercell.", "The conductivity is the lattice's alone, with three-phonon, four-phonon and natural isotope scattering, and is a mean over directions unless one is named. Relaxation times were summed over a mesh of 29,791 wavevectors, except in the three lowest branches, which our own script summed over 6,000 distinct ones that crowd towards Γ. There the three- and four-phonon rates are interpolated, with the three-phonon ones near Γ calculated on meshes two and four times as fine. For longer waves than were calculated, both are taken to fall as the square of the frequency. What the full solution of the Boltzmann equation adds to the relaxation times' result was taken from a mesh of 9,261 wavevectors, and the tunnelling between branches was added."], "known_error": "This method missed our pass mark against measurements at 300 K. For 11 impurities that give few free carriers, r²SCAN's added thermal resistivity is typically off by a factor of 1.6, either way, where the mark was 1.5. The worst three are off by 2.5 to 3, and the conductivity itself typically by 22%. Of 21 pairs of their samples that differ clearly, 15 are in the right order. A twelfth impurity gave no result. It's much worse for dopants that give free carriers. For five in Si, 3C-SiC and GaN, the measured added resistivity is typically four times r²SCAN's, and can be far more, probably because the carriers' own scattering is left out. So these values aren't those of a crystal with that many free carriers. The change in the force constants is cut off beyond the nearest atoms, in every method alike. Against r²SCAN's own forces for a frozen sound wave, on ten dopants, that put the bonds' part of the scattering off by about 10% in the middle of the acoustic band, and by a typical factor of 1.5 (2.7 at worst) at the lowest frequencies tested, either way. Against published calculations of 12 defects, r²SCAN's added resistivity is within 40% for nine. For three shallow dopants it's about two to four times smaller than theirs, which we haven't explained."}, "results": {"r²SCAN": {"mean_conductivity_at_300_K_without_free_carriers_W_per_m_K": {"pure": 1450, "1e17 per cm³": 1420, "1e18 per cm³": 1250, "1e19 per cm³": 644, "1e20 per cm³": 184, "1e21 per cm³": 66.3}, "defects_per_cm3_that_lower_it_by": {"a tenth": 7.1e+17, "half": 7.7e+18}, "with_1e20_defects_per_cm3": {"fall_at_300_K_percent": 87, "added_thermal_resistivity_at_300_K_m_K_per_kW": 4.7, "conductivity_at_300_K_with_part_of_the_scattering_W_per_m_K": {"the change of mass alone": 225, "the change of the bonds alone": 441}, "other_conductivities_W_per_m_K": {"at 200 K": {"pure": 2620, "with_defects": 248}, "at 400 K": {"pure": 882, "with_defects": 155}, "at 600 K": {"pure": 435, "with_defects": 121}, "with boundaries that limit free paths to 20 nm, at 300 K": {"pure": 24.7, "with_defects": 19.9}, "with boundaries that limit free paths to 100 nm, at 300 K": {"pure": 111, "with_defects": 56.9}, "with boundaries that limit free paths to 1000 nm, at 300 K": {"pure": 617, "with_defects": 119}}, "below_which_half_of_the_heat_is_carried_by_relaxation_times_at_300_K": {"frequency_THz": {"pure": 5.7}, "free_path_nm": {"pure": 870}}, "mean_scattering_rates_of_phonons_at_300_K_per_ns": {"1.5 THz": {"by_the_defects": 0.12, "by_their_mass_alone": 0.088, "by_their_bonds_alone": 0.017, "in_the_pure_crystal": 3.8}, "2 THz": {"by_the_defects": 0.48, "by_their_mass_alone": 0.32, "by_their_bonds_alone": 0.055, "in_the_pure_crystal": 7.9}, "3 THz": {"by_the_defects": 6.2, "by_their_mass_alone": 2.9, "by_their_bonds_alone": 0.44, "in_the_pure_crystal": 8.1}, "4 THz": {"by_the_defects": 82, "by_their_mass_alone": 26, "by_their_bonds_alone": 5.0, "in_the_pure_crystal": 4.7}, "6 THz": {"by_the_defects": 41, "by_their_mass_alone": 26, "by_their_bonds_alone": 18, "in_the_pure_crystal": 3.8}, "8 THz": {"by_the_defects": 28, "by_their_mass_alone": 26, "by_their_bonds_alone": 8.4, "in_the_pure_crystal": 9.2}}}, "lowest_resonance": "none up to 8.8 THz, below which over 90% of the pure crystal's heat is carried", "the_guest's_neighbours": [{"to": "4 B", "distance_Å": 2.21, "stretching_constant_eV_per_Å2": 9.5}], "As's_neighbours_in_the_pure_crystal": [{"to": "4 B", "distance_Å": 2.07, "stretching_constant_eV_per_Å2": 8.2}], "principal_stiffnesses_against_moving_that_atom_alone_eV_per_Å2": {"Sn": [19.1, 19.1, 19.1], "As in the pure crystal": [20.2, 20.2, 20.2]}}, "HSE06": {"mean_conductivity_at_300_K_without_free_carriers_W_per_m_K": {"pure": 1620, "1e17 per cm³": 1590, "1e18 per cm³": 1380, "1e19 per cm³": 688, "1e20 per cm³": 193, "1e21 per cm³": 69.5}, "defects_per_cm3_that_lower_it_by": {"a tenth": 6.5e+17, "half": 7e+18}, "with_1e20_defects_per_cm3": {"fall_at_300_K_percent": 88, "added_thermal_resistivity_at_300_K_m_K_per_kW": 4.6, "conductivity_at_300_K_with_part_of_the_scattering_W_per_m_K": {"the change of mass alone": 239, "the change of the bonds alone": 462}, "other_conductivities_W_per_m_K": {"at 200 K": {"pure": 2810, "with_defects": 262}, "at 400 K": {"pure": 1010, "with_defects": 162}, "at 600 K": {"pure": 505, "with_defects": 128}, "with boundaries that limit free paths to 20 nm, at 300 K": {"pure": 25.3, "with_defects": 20.3}, "with boundaries that limit free paths to 100 nm, at 300 K": {"pure": 114, "with_defects": 58.3}, "with boundaries that limit free paths to 1000 nm, at 300 K": {"pure": 657, "with_defects": 123}}, "below_which_half_of_the_heat_is_carried_by_relaxation_times_at_300_K": {"frequency_THz": {"pure": 5.8}, "free_path_nm": {"pure": 960}}, "mean_scattering_rates_of_phonons_at_300_K_per_ns": {"1.5 THz": {"by_the_defects": 0.12, "by_their_mass_alone": 0.083, "by_their_bonds_alone": 0.018, "in_the_pure_crystal": 3.2}, "2 THz": {"by_the_defects": 0.47, "by_their_mass_alone": 0.31, "by_their_bonds_alone": 0.059, "in_the_pure_crystal": 6.8}, "3 THz": {"by_the_defects": 6.1, "by_their_mass_alone": 2.7, "by_their_bonds_alone": 0.46, "in_the_pure_crystal": 7.6}, "4 THz": {"by_the_defects": 84, "by_their_mass_alone": 24, "by_their_bonds_alone": 5.1, "in_the_pure_crystal": 4.7}, "6 THz": {"by_the_defects": 43, "by_their_mass_alone": 27, "by_their_bonds_alone": 20, "in_the_pure_crystal": 3.5}, "8 THz": {"by_the_defects": 29, "by_their_mass_alone": 25, "by_their_bonds_alone": 8.3, "in_the_pure_crystal": 8.4}}}, "lowest_resonance": "none up to 8.9 THz, below which over 90% of the pure crystal's heat is carried", "the_guest's_neighbours": [{"to": "4 B", "distance_Å": 2.19, "stretching_constant_eV_per_Å2": 10.0}], "As's_neighbours_in_the_pure_crystal": [{"to": "4 B", "distance_Å": 2.06, "stretching_constant_eV_per_Å2": 8.9}], "principal_stiffnesses_against_moving_that_atom_alone_eV_per_Å2": {"Sn": [19.5, 19.5, 19.5], "As in the pure crystal": [21.1, 21.1, 21.1]}}, "PBEsol": {"mean_conductivity_at_300_K_without_free_carriers_W_per_m_K": {"pure": 1250, "1e17 per cm³": 1230, "1e18 per cm³": 1110, "1e19 per cm³": 614, "1e20 per cm³": 185, "1e21 per cm³": 66.9}, "defects_per_cm3_that_lower_it_by": {"a tenth": 8.8e+17, "half": 9.6e+18}, "with_1e20_defects_per_cm3": {"fall_at_300_K_percent": 85, "added_thermal_resistivity_at_300_K_m_K_per_kW": 4.6, "conductivity_at_300_K_with_part_of_the_scattering_W_per_m_K": {"the change of mass alone": 228, "the change of the bonds alone": 417}, "other_conductivities_W_per_m_K": {"at 200 K": {"pure": 2250, "with_defects": 252}, "at 400 K": {"pure": 770, "with_defects": 154}, "at 600 K": {"pure": 382, "with_defects": 118}, "with boundaries that limit free paths to 20 nm, at 300 K": {"pure": 24.3, "with_defects": 19.6}, "with boundaries that limit free paths to 100 nm, at 300 K": {"pure": 108, "with_defects": 56.0}, "with boundaries that limit free paths to 1000 nm, at 300 K": {"pure": 569, "with_defects": 117}}, "below_which_half_of_the_heat_is_carried_by_relaxation_times_at_300_K": {"frequency_THz": {"pure": 5.4}, "free_path_nm": {"pure": 840}}, "mean_scattering_rates_of_phonons_at_300_K_per_ns": {"1.5 THz": {"by_the_defects": 0.14, "by_their_mass_alone": 0.099, "by_their_bonds_alone": 0.021, "in_the_pure_crystal": 3.5}, "2 THz": {"by_the_defects": 0.6, "by_their_mass_alone": 0.37, "by_their_bonds_alone": 0.068, "in_the_pure_crystal": 7.3}, "3 THz": {"by_the_defects": 9.5, "by_their_mass_alone": 3.6, "by_their_bonds_alone": 0.63, "in_the_pure_crystal": 6.9}, "4 THz": {"by_the_defects": 84, "by_their_mass_alone": 31, "by_their_bonds_alone": 9.1, "in_the_pure_crystal": 4.9}, "6 THz": {"by_the_defects": 35, "by_their_mass_alone": 22, "by_their_bonds_alone": 15, "in_the_pure_crystal": 4.0}, "8 THz": {"by_the_defects": 25, "by_their_mass_alone": 26, "by_their_bonds_alone": 7.9, "in_the_pure_crystal": 11}}}, "lowest_resonance": "none up to 8.4 THz, below which over 90% of the pure crystal's heat is carried", "the_guest's_neighbours": [{"to": "4 B", "distance_Å": 2.2, "stretching_constant_eV_per_Å2": 9.5}], "As's_neighbours_in_the_pure_crystal": [{"to": "4 B", "distance_Å": 2.07, "stretching_constant_eV_per_Å2": 8.4}], "principal_stiffnesses_against_moving_that_atom_alone_eV_per_Å2": {"Sn": [18.2, 18.2, 18.2], "As in the pure crystal": [19.5, 19.5, 19.5]}}}, "agreement": "At 300 K, 1e20 of these defects per cm³ lower the mean conductivity by 87% in r²SCAN, 88% in HSE06 and 85% in PBEsol. So the methods agree closely on the added resistivity, whose largest value is 1.04 times the smallest. Beside that of the As that it replaces, the guest's mean stiffness is 5% lower in r²SCAN, 8% lower in HSE06 and 7% lower in PBEsol. In every method the change of mass alone scatters more than that of the bonds. None of them has a resonance in the range that was searched.", "structure": {"host": {"cell_in_Å": {"r²SCAN": {"a": 4.787}, "HSE06": {"a": 4.768}, "PBEsol": {"a": 4.778}}, "sites_in_r²SCAN": [["B", "4a", 0.0, 0.0, 0.0], ["As", "4c", 0.25, 0.25, 0.25]], "starting_structure": "a measured one from the Crystallography Open Database"}, "the_guest's_place_in_r²SCAN_as_fractions_of_the_cell": [0.25, 0.25, 0.25], "nearby_atoms_in_r²SCAN_in_Å_from_the_guest_with_x_along_a_and_y_in_the_plane_of_a_and_b": [["Sn", 0.0, 0.0, 0.0], ["B", -1.27, -1.27, -1.28], ["B", 1.27, 1.27, -1.27], ["B", 1.28, -1.27, 1.27], ["B", -1.27, 1.28, 1.27], ["As", 2.41, 2.41, -0.02], ["As", -2.41, -2.41, -0.02], ["As", -2.41, -0.02, -2.41], ["As", 0.02, 2.41, -2.41], ["As", 2.41, -0.02, 2.41], ["As", 0.02, -2.41, 2.41], ["As", 2.41, -2.41, 0.02], ["As", -0.02, -2.41, -2.41], ["As", 2.41, 0.02, -2.41], ["As", -2.41, 2.41, 0.02], ["As", -2.41, 0.02, 2.41], ["As", -0.02, 2.41, 2.41]]}, "notes": {"on all the methods": ["These values are for this defect alone, spread at random, with no clusters or precipitates. The higher concentrations may be far more than the crystal can dissolve.", "A charged defect comes with free carriers or with other defects that balance its charge, and their own scattering is left out, as is any heat that carriers conduct. For a shallow dopant, the free carriers can scatter more than the dopant does.", "Spin–orbit coupling is left out.", "In r²SCAN, the added resistivity at 1e20 per cm³ changes by 3.3% without the finest mesh of wavevectors, by relaxation times, and by 1.4% if the second neighbours' own force constants come from the strain alone.", "The pure crystal's own force constants and scattering rates were calculated once beforehand, in 80 core-hours, which the runs below leave out.", "VASP prints its BRMIX warning once in a charged cell's first, rough run, since that starts from neutral atoms' density. That one is harmless."]}, "run_times": ["r²SCAN relaxation in VASP, 2 runs (64 to 216 atoms): 157 to 430 s each on 32 vCPUs (AMD EPYC, Intel Xeon).", "r²SCAN relaxation in VASP (64 atoms): 36 s on 16 vCPUs (AMD EPYC).", "r²SCAN force constants in VASP (64 atoms): 298 s on 16 vCPUs (Intel Xeon).", "the change in the force constants, and the supercell's stability, 4 runs: 2 s each on 4 vCPUs (AMD EPYC).", "r²SCAN force constants in VASP (216 atoms): 801 s on 32 vCPUs (Intel Xeon).", "the T-matrix, and the Boltzmann equation in phono3py, 3 runs: 277 to 546 s each on 16 vCPUs (AMD EPYC, Intel Xeon).", "the scattering's phase shifts, for any resonances, 3 runs: 84 to 99 s each on 16 vCPUs (AMD EPYC).", "HSE06 relaxation in VASP (64 atoms): 192 s on 16 vCPUs (Intel Xeon).", "HSE06 force constants in VASP (64 atoms): 857 s on 16 vCPUs (Intel Xeon).", "PBEsol relaxation in VASP (64 atoms): 27 s on 16 vCPUs (AMD EPYC).", "PBEsol force constants in VASP (64 atoms): 101 s on 16 vCPUs (Intel Xeon)."]}